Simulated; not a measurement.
{"material": "amorphous Ta₀.₈Ga₀.₂O₂.₃ on 4H-SiC", "family": "amorphous insulators on GaN and silicon carbide", "design": {"channel": "4H-SiC", "host": "Ta", "guest": "Ga", "share": 0.2, "nitrogen": 0}, "what": "one cell of amorphous Ta₀.₈Ga₀.₂O₂.₃", "formula": "Ga6Ta24O69", "method": "Quenched from the melt with the learned potential PET-MAD, which also gave the vibrations, and relaxed with its cell in r²SCAN (our DFT code). The gap with vibrations is from one snapshot, so its difference from the gap at rest is noisy. A gap is at Γ. It passes over one filled level for every 20 anions, and up to as many empty ones that are spread over fewer than ten atoms. The optical permittivity is from r²SCAN in VASP.", "check_against_measurements": {"summary": "Barriers for holes were compared with 18 photoemission values from three groups, mostly of simple oxides on GaN. A change of insulator within one group's values was 0.63 eV off, against 1.03 eV for predicting no change, but among the metal oxides alone it was hardly better than predicting no change. Barriers for electrons failed the same check (1.6 eV off, no better than no change), and oxynitrides, the interface's own dipole and the other properties are unchecked.", "properties": {"barrier for holes": {"bar": "missed, with an error in a change of 0.63 eV, where 0.5 was allowed and predicting no change gives 1.03", "least_change_taken_as_resolved": "0.65 eV"}}, "failed": {"barrier for electrons": "an error in a change of 1.63 eV, against a bar of 0.50 and 1.60 for predicting no change"}}, "known_limit": "Against 12 measured cases on GaN and SiC, ten of this method's conduction edges were within about 0.8 eV, as often high as low. MgO's was about 3 eV too low, and that of an oxide of Al and Ti 1.5 eV too high. So a change in the barrier for electrons between insulators was no better than predicting none.", "caveats": ["By our own rule, a cell is partly crystallised if its cations' strongest Bragg peak is over half a perfect crystal's. Glassy ones have 0.15 to 0.4 of it, and some lie between.", "The hybrid's gaps of these glasses can miss those of real films by about 2 eV either way. Silica's is 9.9 eV against a measured 8.9 (Afanas'ev and Stesmans, 2000), and MgO's barriers on GaN are 2.3 eV for holes and 0.1 for electrons, against a measured 1.2 and 2.8 (Supardan and colleagues, 2019)."], "quench_ps": 14.4, "partly_crystallised": false, "density_g_cm3": 6.607, "optical_permittivity_zz": 3.708, "gap_ev": {"r2scan": 4.098, "hse06": 5.207, "dielectric_dependent_pbe0": 6.163, "dielectric_dependent_pbe0_with_vibrations": 5.973}, "cations": {"Ga": {"anions_around": 4.333, "median_bond_angstrom": 1.862}, "Ta": {"anions_around": 5.625, "median_bond_angstrom": 1.968}}, "largest_force_left_ev_angstrom": 0.042, "structure_from_learned_potential": {"lattice_angstrom": [[11.488, 0.0, 0.0], [0.0, 11.488, 0.0], [0.0, 0.0, 11.488]], "sites_fractional": [["Ga", 0.4005, 0.1777, 0.1571], ["Ta", 0.8419, 0.0609, 0.4633], ["Ga", 0.9733, 0.6636, 0.8724], ["Ta", 0.9976, 0.3572, 0.5022], ["Ta", 0.6201, 0.1494, 0.7909], ["O", 0.7101, 0.142, 0.3684], ["O", 0.9474, 0.5135, 0.8322], ["Ta", 0.588, 0.0166, 0.3464], ["O", 0.2573, 0.5165, 0.2414], ["O", 0.7055, 0.7509, 0.877], ["O", 0.9864, 0.8736, 0.1383], ["O", 0.4769, 0.6369, 0.3209], ["O", 0.5015, 0.5833, 0.7042], ["Ta", 0.6925, 0.8287, 0.5385], ["O", 0.1534, 0.7806, 0.682], ["O", 0.8217, 0.6955, 0.5566], ["O", 0.6242, 0.768, 0.6697], ["O", 0.6607, 0.7196, 0.4206], ["O", 0.5047, 0.1497, 0.4201], ["O", 0.6158, 0.3591, 0.3648], ["O", 0.07, 0.9996, 0.6906], ["O", 0.4568, 0.1064, 0.8247], ["Ga", 0.6805, 0.9022, 0.9038], ["O", 0.9448, 0.6541, 0.3015], ["Ta", 0.6172, 0.2416, 0.4908], ["O", 0.9359, 0.7808, 0.7708], ["Ta", 0.9982, 0.86, 0.646], ["Ta", 0.4262, 0.4605, 0.6329], ["O", 0.6706, 0.006, 0.1894], ["O", 0.3223, 0.8621, 0.1109], ["O", 0.6921, 0.0076, 0.7811], ["O", 0.7552, 0.1637, 0.5665], ["O", 0.2335, 0.1299, 0.7895], ["O", 0.9127, 0.0337, 0.2977], ["O", 0.1493, 0.7196, 0.1455], ["Ta", 0.6357, 0.7037, 0.2583], ["Ta", 0.0123, 0.6348, 0.1531], ["O", 0.1569, 0.0046, 0.2287], ["O", 0.3653, 0.3382, 0.7172], ["O", 0.3452, 0.1005, 0.0291], ["Ta", 0.6406, 0.6338, 0.7858], ["O", 0.3229, 0.8719, 0.8297], ["O", 0.8727, 0.1157, 0.1002], ["O", 0.0569, 0.2403, 0.2163], ["Ta", 0.1498, 0.1115, 0.5861], ["Ta", 0.9335, 0.6291, 0.4674], ["Ta", 0.3, 0.0283, 0.892], ["O", 0.8828, 0.2996, 0.9171], ["Ta", 0.1471, 0.8891, 0.1128], ["O", 0.1308, 0.691, 0.8987], ["O", 0.3509, 0.475, 0.4844], ["Ta", 0.0626, 0.1101, 0.3147], ["O", 0.9228, 0.6618, 0.0256], ["O", 0.8015, 0.9304, 0.0003], ["O", 0.7485, 0.351, 0.128], ["O", 0.1794, 0.1488, 0.4192], ["O", 0.5542, 0.3853, 0.5725], ["Ta", 0.1598, 0.3745, 0.2322], ["Ta", 0.337, 0.5838, 0.3643], ["O", 0.1093, 0.2656, 0.6055], ["O", 0.0162, 0.0339, 0.4861], ["O", 0.0577, 0.5501, 0.5535], ["O", 0.534, 0.7295, 0.1125], ["O", 0.2819, 0.5988, 0.6906], ["O", 0.8401, 0.9283, 0.5877], ["Ga", 0.4845, 0.5981, 0.0262], ["O", 0.0559, 0.4772, 0.1426], ["Ta", 0.7903, 0.2287, 0.0294], ["O", 0.2517, 0.6956, 0.4417], ["O", 0.9404, 0.2261, 0.4265], ["O", 0.2866, 0.2818, 0.1991], ["O", 0.7051, 0.292, 0.7738], ["O", 0.5392, 0.8574, 0.2836], ["O", 0.6853, 0.5542, 0.2262], ["O", 0.659, 0.1658, 0.958], ["O", 0.7626, 0.7934, 0.2024], ["O", 0.5903, 0.5541, 0.9176], ["O", 0.1584, 0.9636, 0.9694], ["Ta", 0.8429, 0.3982, 0.7817], ["Ga", 0.3818, 0.1798, 0.6949], ["Ga", 0.1762, 0.6591, 0.579], ["O", 0.7508, 0.9357, 0.3955], ["O", 0.5421, 0.1786, 0.6402], ["O", 0.8858, 0.4681, 0.4468], ["O", 0.0263, 0.7714, 0.5044], ["O", 0.5356, 0.2559, 0.1616], ["O", 0.9118, 0.3491, 0.6483], ["O", 0.5402, 0.9291, 0.9822], ["Ta", 0.2672, 0.7135, 0.8193], ["Ta", 0.4777, 0.8977, 0.1278], ["O", 0.3663, 0.6477, 0.9289], ["Ta", 0.6064, 0.3963, 0.205], ["O", 0.485, 0.4806, 0.1322], ["Ta", 0.8225, 0.9468, 0.1561], ["O", 0.4504, 0.0392, 0.2292], ["O", 0.5708, 0.9374, 0.4985], ["O", 0.7467, 0.5254, 0.7313], ["O", 0.1207, 0.3898, 0.3885], ["O", 0.3089, 0.0887, 0.5875]]}, "structure_after_r2scan": {"lattice_angstrom": [[11.098, 0.197, -0.045], [0.197, 11.118, 0.092], [-0.045, 0.092, 11.951]], "sites_fractional": [["Ga", 0.383, 0.1753, 0.1653], ["Ta", 0.8354, 0.0736, 0.4512], ["Ga", 0.9685, 0.6818, 0.8793], ["Ta", 0.9958, 0.3707, 0.4996], ["Ta", 0.6342, 0.1518, 0.7845], ["O", 0.689, 0.1505, 0.3644], ["O", 0.9443, 0.5365, 0.8182], ["Ta", 0.572, 0.0195, 0.3603], ["O", 0.2669, 0.5165, 0.2563], ["O", 0.7118, 0.7518, 0.8438], ["O", 0.9875, 0.8643, 0.1478], ["O", 0.5033, 0.6292, 0.3422], ["O", 0.4742, 0.5823, 0.7268], ["Ta", 0.7006, 0.8321, 0.5391], ["O", 0.1483, 0.7771, 0.6823], ["O", 0.8456, 0.7296, 0.6021], ["O", 0.6102, 0.7541, 0.6451], ["O", 0.7268, 0.7084, 0.4239], ["O", 0.4839, 0.1544, 0.4368], ["O", 0.5894, 0.3707, 0.3693], ["O", 0.0553, 0.0104, 0.6553], ["O", 0.4764, 0.1017, 0.836], ["Ga", 0.6739, 0.8959, 0.899], ["O", 0.9509, 0.6562, 0.3207], ["Ta", 0.5993, 0.2536, 0.4955], ["O", 0.9433, 0.8185, 0.7929], ["Ta", 0.9883, 0.8563, 0.6496], ["Ta", 0.4026, 0.4593, 0.6434], ["O", 0.6523, 0.9979, 0.1772], ["O", 0.3351, 0.8434, 0.1597], ["O", 0.7087, 0.0025, 0.7826], ["O", 0.7498, 0.1816, 0.5543], ["O", 0.259, 0.1043, 0.8209], ["O", 0.8908, 0.0518, 0.2815], ["O", 0.1423, 0.7089, 0.1408], ["Ta", 0.6501, 0.6958, 0.2659], ["Ta", 0.9765, 0.6776, 0.1596], ["O", 0.1469, 0.019, 0.205], ["O", 0.3518, 0.3283, 0.7211], ["O", 0.385, 0.055, 0.0559], ["Ta", 0.6339, 0.6291, 0.7731], ["O", 0.3408, 0.8517, 0.8131], ["O", 0.8876, 0.0992, 0.0764], ["O", 0.0324, 0.2607, 0.213], ["Ta", 0.1486, 0.1067, 0.5495], ["Ta", 0.9082, 0.6409, 0.4714], ["Ta", 0.3459, 0.9942, 0.9032], ["O", 0.8918, 0.3178, 0.9187], ["Ta", 0.1701, 0.8773, 0.12], ["O", 0.1359, 0.6871, 0.8921], ["O", 0.3429, 0.4677, 0.4907], ["Ta", 0.0509, 0.1192, 0.2973], ["O", 0.9067, 0.671, 0.0199], ["O", 0.7851, 0.9125, 0.0071], ["O", 0.7498, 0.3311, 0.1377], ["O", 0.1854, 0.1417, 0.3934], ["O", 0.5467, 0.3941, 0.5834], ["Ta", 0.1432, 0.3958, 0.225], ["Ta", 0.3502, 0.5807, 0.3741], ["O", 0.1234, 0.2656, 0.5806], ["O", 0.0112, 0.0288, 0.4503], ["O", 0.0501, 0.5462, 0.5398], ["O", 0.5555, 0.732, 0.1201], ["O", 0.2606, 0.5802, 0.6813], ["O", 0.83, 0.9509, 0.5795], ["Ga", 0.5032, 0.6057, 0.0226], ["O", 0.0377, 0.5069, 0.1527], ["Ta", 0.8037, 0.2322, 0.0226], ["O", 0.2641, 0.6997, 0.4459], ["O", 0.9333, 0.2363, 0.4231], ["O", 0.263, 0.2879, 0.1674], ["O", 0.7221, 0.2912, 0.7656], ["O", 0.5478, 0.853, 0.2905], ["O", 0.7034, 0.5444, 0.2319], ["O", 0.6714, 0.1754, 0.9493], ["O", 0.7891, 0.7792, 0.2048], ["O", 0.6084, 0.5561, 0.9144], ["O", 0.1975, 0.9305, 0.9774], ["Ta", 0.8563, 0.4055, 0.7758], ["Ga", 0.3732, 0.163, 0.7105], ["Ga", 0.1647, 0.6658, 0.5659], ["O", 0.7429, 0.939, 0.3933], ["O", 0.5374, 0.1743, 0.6476], ["O", 0.8577, 0.4778, 0.4677], ["O", 0.029, 0.7699, 0.5054], ["O", 0.5239, 0.2509, 0.1747], ["O", 0.9347, 0.35, 0.6537], ["O", 0.5221, 0.9071, 0.9704], ["Ta", 0.2731, 0.6947, 0.812], ["Ta", 0.4895, 0.9109, 0.1366], ["O", 0.3706, 0.6396, 0.9321], ["Ta", 0.6054, 0.3876, 0.2115], ["O", 0.498, 0.488, 0.1303], ["Ta", 0.8194, 0.9492, 0.1507], ["O", 0.4342, 0.039, 0.2539], ["O", 0.5584, 0.9333, 0.4999], ["O", 0.7393, 0.5191, 0.7098], ["O", 0.1058, 0.3973, 0.3776], ["O", 0.3025, 0.0752, 0.6002]]}, "run_times": ["r²SCAN and HSE06 on the channel's crystal in our DFT code (8 atoms): 8 s on 16 vCPUs (Intel Xeon).", "melt, quench and vibrations of the glass with PET-MAD, 6 runs (99 atoms): 1,839 to 2,091 s each on 4 vCPUs (AMD EPYC).", "r²SCAN relaxation of the glass in our DFT code, 6 runs (99 atoms): 209 to 669 s each on 16 vCPUs (AMD EPYC, Intel Xeon).", "levels of the glass in our DFT code, once with HSE06 and twice with dielectric-dependent PBE0, 6 runs (99 atoms): 285 to 848 s each on 16 vCPUs (AMD EPYC).", "melt and quench of the insulator on the channel with PET-MAD, 10 runs (279 atoms): 1,300 to 1,886 s each on 16 vCPUs (AMD EPYC).", "r²SCAN relaxation of the stack in our DFT code, 10 runs (375 atoms): 225 to 409 s each on 16 vCPUs (AMD EPYC)."]}